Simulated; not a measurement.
{"conductor": "Ir (fcc)", "space_group": "Fm-3m (225)", "shape": "a free-standing (111) film", "atoms_in_the_bare_cut's_repeat": "Ir23", "nominal_thickness_nm_at_r²SCAN's_lattice": 5.12, "series": ["The (111) films of Ir (fcc)"], "about": "The ballistic conductance counts the channels that are open along the current, with the atoms at rest. It's the most that this perfect periodic structure could pass, with ideal contacts, and isn't a resistivity: a real line conducts far less once it's longer than a mean free path, and roughness can scatter its surface's states most.", "method": "Plane-wave PAW DFT in VASP, in r²SCAN, PBEsol, RPBE and PBEsol+SOC, at 450 eV, with the datasets Ir, about 15 Å of vacuum and no dipole correction. The structure is r²SCAN's, and in PBEsol and RPBE it's scaled evenly to that method's own bulk volume, without being relaxed again. PBEsol+SOC adds spin–orbit coupling to PBEsol's converged potential, without further self-consistency. The self-consistent run, which gives the work function, has a Gaussian smearing of 0.06 eV, and k-points that span 60 Å or more. In its fixed potential we took the bands and their slopes at 114 k-points in r²SCAN. Our own script then continued each level linearly across its cell of that mesh, found the chemical potential at 300 K, and averaged the number of open channels over the electrons' energies. The bulk's values are calculated likewise, along the same direction. The nominal thickness is that of a layer that holds the conductor's atoms at the bulk's mean volume for an atom. The excess energy is at 0 K, over as much of the bulk crystal as its atoms make. 1 fΩ m² is 10⁻¹⁵ Ω m², and one quantum is 77.5 µS.", "structure_found_by": "It's a flat cut through the crystal. It keeps r²SCAN's bulk lattice along its plane, in the shortest repeat. PBEsol relaxed all its atoms, both as cut and from a shaken start with no symmetry. The shaken one ended no lower, to within 8 meV, so r²SCAN then relaxed the other. Longer repeats and other packings weren't searched, so it needn't be the lowest form, and a real film might reconstruct or break up. r²SCAN's relaxation has 0.1 eV of smearing, and k-points that span 40 Å or more. With those it also tried a start with parallel moments and one with mixed signs, and larger moments where a start didn't settle. No moment of 0.1 μB stayed that lowers the cell by 3 meV, so the final runs start with no spin.", "tests": "Our sums gave free electrons' exact conductance within 1% in one, two and three dimensions, but they can miscount at a node or a small gap, usually upwards, unless the mesh there is very fine. Several metals' bulk conductances are within about 1% of those that a second code, our DFT code, gave by another method, and CoSi's and CuAl2's within 3%. A finer mesh moved most tested bulks' by at most about 1%. In seven films, of Cu, Ru, Mo, NiAl, MoP, CoSi and NbAs, a cutoff of 600 eV, 5 Å more vacuum, denser k-points or a finer mesh for the bands moved r²SCAN's conductance by at most 1.1%, its excess energy by 0.4% and its work function by 0.03 eV (0.7%). ", "lab_check": "The conductance hasn't been checked against measurements. The work functions missed our check, on 24 clean faces of ten elements, in films of 1.5 nm or more, against Derry, Kern and Worth's recommended values (as arXiv:1902.07811 quotes them). On average r²SCAN's were 0.28 eV (5.9%) off, PBEsol's 0.20 eV (4.2%) and RPBE's 0.41 eV (8.7%), mostly too low, where our mark was 5%. Their changes between faces were 38 to 43% off, against a mark of 35%, though about 89% had the right sign.", "results": {"r²SCAN": {"ballistic_conductance_along": {"[10-1]": {"in_quanta_of_2e2_over_h_per_nm_of_width": 115.0, "per_area_of_the_cross_section_per_fOhm_m2": 1.74, "the_bulk's_per_fOhm_m2": 2.01, "over_the_bulk's": 0.869, "quanta_with_the_chemical_potential_shifted_by_eV": {"-0.2": 115.0, "-0.1": 113.0, "+0.1": 113.0, "+0.2": 112.0}, "conductivity_over_the_bulk's_if_all_states_had_one_lifetime": 0.756}, "[1-21]": {"in_quanta_of_2e2_over_h_per_nm_of_width": 111.0, "per_area_of_the_cross_section_per_fOhm_m2": 1.68, "the_bulk's_per_fOhm_m2": 1.99, "over_the_bulk's": 0.845, "quanta_with_the_chemical_potential_shifted_by_eV": {"-0.2": 112.0, "-0.1": 109.0, "+0.1": 109.0, "+0.2": 108.0}, "conductivity_over_the_bulk's_if_all_states_had_one_lifetime": 0.756}}, "density_of_states_at_the_chemical_potential_per_eV_and_atom_of_the_conductor": 0.94, "the_bulk's_density_of_states": 0.876, "work_function_eV": 5.52, "excess_energy_eV_per_atom": 0.088, "excess_energy_per_nominal_surface_J_m2": 2.51}, "PBEsol": {"lengths_scaled_by": 0.9951, "ballistic_conductance_along": {"[10-1]": {"in_quanta_of_2e2_over_h_per_nm_of_width": 115.0, "per_area_of_the_cross_section_per_fOhm_m2": 1.76, "the_bulk's_per_fOhm_m2": 2.04, "over_the_bulk's": 0.86, "quanta_with_the_chemical_potential_shifted_by_eV": {"-0.2": 117.0, "-0.1": 115.0, "+0.1": 114.0, "+0.2": 114.0}, "conductivity_over_the_bulk's_if_all_states_had_one_lifetime": 0.744}, "[1-21]": {"in_quanta_of_2e2_over_h_per_nm_of_width": 111.0, "per_area_of_the_cross_section_per_fOhm_m2": 1.69, "the_bulk's_per_fOhm_m2": 2.02, "over_the_bulk's": 0.835, "quanta_with_the_chemical_potential_shifted_by_eV": {"-0.2": 113.0, "-0.1": 111.0, "+0.1": 109.0, "+0.2": 110.0}, "conductivity_over_the_bulk's_if_all_states_had_one_lifetime": 0.744}}, "density_of_states_at_the_chemical_potential_per_eV_and_atom_of_the_conductor": 0.949, "the_bulk's_density_of_states": 0.895, "work_function_eV": 5.62, "excess_energy_eV_per_atom": 0.092, "excess_energy_per_nominal_surface_J_m2": 2.68}, "RPBE": {"lengths_scaled_by": 1.0091, "ballistic_conductance_along": {"[10-1]": {"in_quanta_of_2e2_over_h_per_nm_of_width": 114.0, "per_area_of_the_cross_section_per_fOhm_m2": 1.71, "the_bulk's_per_fOhm_m2": 1.99, "over_the_bulk's": 0.858, "quanta_with_the_chemical_potential_shifted_by_eV": {"-0.2": 115.0, "-0.1": 113.0, "+0.1": 112.0, "+0.2": 113.0}, "conductivity_over_the_bulk's_if_all_states_had_one_lifetime": 0.747}, "[1-21]": {"in_quanta_of_2e2_over_h_per_nm_of_width": 110.0, "per_area_of_the_cross_section_per_fOhm_m2": 1.65, "the_bulk's_per_fOhm_m2": 1.98, "over_the_bulk's": 0.835, "quanta_with_the_chemical_potential_shifted_by_eV": {"-0.2": 111.0, "-0.1": 110.0, "+0.1": 108.0, "+0.2": 109.0}, "conductivity_over_the_bulk's_if_all_states_had_one_lifetime": 0.747}}, "density_of_states_at_the_chemical_potential_per_eV_and_atom_of_the_conductor": 1.03, "the_bulk's_density_of_states": 0.967, "work_function_eV": 5.34, "excess_energy_eV_per_atom": 0.074, "excess_energy_per_nominal_surface_J_m2": 2.08}, "PBEsol+SOC": {"lengths_scaled_by": 0.9951, "ballistic_conductance_along": {"[10-1]": {"in_quanta_of_2e2_over_h_per_nm_of_width": 109.0, "per_area_of_the_cross_section_per_fOhm_m2": 1.66, "the_bulk's_per_fOhm_m2": 1.94, "over_the_bulk's": 0.855, "quanta_with_the_chemical_potential_shifted_by_eV": {"-0.2": 111.0, "-0.1": 109.0, "+0.1": 108.0, "+0.2": 110.0}, "conductivity_over_the_bulk's_if_all_states_had_one_lifetime": 0.733}, "[1-21]": {"in_quanta_of_2e2_over_h_per_nm_of_width": 106.0, "per_area_of_the_cross_section_per_fOhm_m2": 1.61, "the_bulk's_per_fOhm_m2": 1.92, "over_the_bulk's": 0.837, "quanta_with_the_chemical_potential_shifted_by_eV": {"-0.2": 108.0, "-0.1": 106.0, "+0.1": 105.0, "+0.2": 106.0}, "conductivity_over_the_bulk's_if_all_states_had_one_lifetime": 0.733}}, "density_of_states_at_the_chemical_potential_per_eV_and_atom_of_the_conductor": 0.958, "the_bulk's_density_of_states": 0.91}}, "agreement_on_the_conductance_per_area": {"[10-1]": {"range_across_methods_as_percent_of_their_mean": 6, "it_is": "below the bulk's in every method"}, "[1-21]": {"range_across_methods_as_percent_of_their_mean": 5, "it_is": "below the bulk's in every method"}}, "inside_the_film": {"about": "In r²SCAN. The shares of the conductance along [10-1] weigh each state by its projections on the atoms' spheres, which favour d orbitals.", "layers": 23, "spacings_of_the_top_layers_in_the_bulk_and_here_A": [[2.224, 2.173], [2.224, 2.211], [2.224, 2.233]], "percent_of_the_conductance_by_layer_from_the_top": [["Ir", 5.5], ["Ir", 4.7], ["Ir", 4.0], ["Ir", 4.1], ["Ir", 4.2], ["Ir", 4.3], ["Ir", 4.2], ["Ir", 4.2], ["Ir", 4.3], ["Ir", 4.3], ["Ir", 4.3], ["Ir", 4.2], ["Ir", 4.3], ["Ir", 4.3], ["Ir", 4.3], ["Ir", 4.2], ["Ir", 4.2], ["Ir", 4.3], ["Ir", 4.2], ["Ir", 4.1], ["Ir", 4.0], ["Ir", 4.7], ["Ir", 5.5]], "surface_states": {"about": "States with over three quarters of their weight within 5 Å of the outermost atoms. We haven't tested which of them are topological.", "percent_of_the_conductance": 0, "percent_of_the_atoms_that_lie_there": 26}}, "structure_in_r²SCAN": {"repeat_A": [[2.724, 0.0, 0.0], [1.362, 2.3591, 0.0]], "currents'_directions": {"[10-1]": [1.0, 0.0, 0.0], "[1-21]": [0.0, -1.0, 0.0]}, "atoms_A": [["Ir", 1.362, 0.786, 7.537], ["Ir", 0.0, 0.0, 9.71], ["Ir", 2.724, 1.573, 11.921], ["Ir", 1.362, 0.786, 14.155], ["Ir", 0.0, 0.0, 16.378], ["Ir", 2.724, 1.573, 18.603], ["Ir", 1.362, 0.786, 20.826], ["Ir", 0.0, 0.0, 23.051], ["Ir", 2.724, 1.573, 25.277], ["Ir", 1.362, 0.786, 27.5], ["Ir", 0.0, 0.0, 29.725], ["Ir", 2.724, 1.573, 31.95], ["Ir", 1.362, 0.786, 34.175], ["Ir", 0.0, 0.0, 36.4], ["Ir", 2.724, 1.573, 38.623], ["Ir", 1.362, 0.786, 40.849], ["Ir", 0.0, 0.0, 43.074], ["Ir", 2.724, 1.573, 45.297], ["Ir", 1.362, 0.786, 47.522], ["Ir", 0.0, 0.0, 49.745], ["Ir", 2.724, 1.573, 51.979], ["Ir", 1.362, 0.786, 54.19], ["Ir", 0.0, 0.0, 56.363]]}, "run_times": ["r²SCAN relaxation of a bulk crystal, in VASP, 2 runs (1 atoms): 13 to 29 s each on 16 vCPUs (AMD EPYC).", "r²SCAN bands of a bulk crystal, in VASP (1 atoms): 200 s on 16 vCPUs (AMD EPYC).", "PBEsol relaxation of a bulk crystal, in VASP, 2 runs (1 atoms): 6 to 26 s each on 16 vCPUs (AMD EPYC).", "PBEsol bands of a bulk crystal, in VASP (1 atoms): 95 s on 16 vCPUs (AMD EPYC).", "RPBE relaxation of a bulk crystal, in VASP, 2 runs (1 atoms): 7 to 15 s each on 16 vCPUs (AMD EPYC).", "RPBE bands of a bulk crystal, in VASP (1 atoms): 379 s on 16 vCPUs (AMD EPYC).", "PBEsol bands with spin–orbit coupling of a bulk crystal, in VASP (1 atoms): 740 s on 16 vCPUs (AMD EPYC).", "PBEsol relaxation of a film, in VASP, 2 runs (23 atoms): 6,694 to 11,837 s each on 16 vCPUs (AMD EPYC).", "r²SCAN relaxation of a film, in VASP (23 atoms): 9,045 s on 16 vCPUs (AMD EPYC).", "r²SCAN single point of a film, in VASP, 2 runs (23 atoms): 10,701 to 16,219 s each on 16 vCPUs (AMD EPYC).", "single point or bands in VASP, with no result as it passed its time limit, 2 runs: 43,204 s each on 16 vCPUs (AMD EPYC).", "r²SCAN single point of a film, in VASP, 2 runs (23 atoms): 20,601 to 23,862 s each on 32 vCPUs (Intel Xeon).", "r²SCAN bands of a film, in VASP (23 atoms): 8,332 s on 16 vCPUs (AMD EPYC).", "r²SCAN single point of a bulk crystal, in VASP (1 atoms): 42 s on 16 vCPUs (AMD EPYC).", "PBEsol bands of a film, in VASP (23 atoms): 5,389 s on 16 vCPUs (AMD EPYC).", "PBEsol single point of a bulk crystal, in VASP (1 atoms): 28 s on 16 vCPUs (Intel Xeon).", "RPBE bands of a film, in VASP (23 atoms): 2,755 s on 16 vCPUs (Intel Xeon).", "RPBE single point of a bulk crystal, in VASP (1 atoms): 20 s on 16 vCPUs (Intel Xeon).", "PBEsol bands with spin–orbit coupling of a film, in VASP (23 atoms): 10,189 s on 16 vCPUs (AMD EPYC)."]}